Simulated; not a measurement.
{"formula": "CaAgAu3", "space_group": "Cmcm", "property": "optical response and colour of a metal", "method": {"name": "r²SCAN", "program": "dft", "known_error": "In our tests on 21 metals, its reflectance near 633 nm missed the measured one by 4 percentage points in the median, but by 19 to 28 in copper, TiN and AuAl₂, and in an earlier test by 38 in VN."}, "notes": ["The spectrum is that of independent particles, without local fields or spin–orbit coupling. The free electrons' damping isn't calculated, but taken as 0.1 eV. The transitions between bands are smeared by 0.1 eV, and their lifetimes, which would smooth peaks and dips, are left out.", "A reflectance is a flat surface's at normal incidence, and the colour is that of its mirror reflection in daylight. They and ε are means over polarisations. The film is free-standing and has that mean ε, and the sunlight is AM1.5G. The sphere is far smaller than the wavelength, and a value for a range is a mean over photon energy.", "r²SCAN puts the filled d bands of Ag and Au too high, so any transitions from them begin too low, in a true metal by some tenths of an eV.", "The lowest plasmon is taken as the first energy at which ε₁ rises through zero with an ε₂ under 2, or under 5 if that zero is sharp."], "values": {"unscreened_plasma_energy_of_free_electrons_eV": 4.65, "least_unscreened_plasma_energy_over_polarisations_eV": 4.46, "polarisation_of_plasmon_and_onset": "along b", "lowest_plasmon_eV": null, "interband_onset_eV": null, "reflectance_percent": {"450 nm": 54, "550 nm": 59, "633 nm": 67, "650 nm": 68}, "permittivity_at_633_nm": {"ε1": -10, "ε2": 12}, "interband_ε2": {"0.5 eV": 54, "0.75 eV": 57, "1 eV": 48, "1.25 eV": 28, "1.5 eV": 20, "2 eV": 11, "3 eV": 5.8, "5 eV": 5.0}, "plasmonic_quality_−ε1/ε2_at_633_nm": 0.89, "colour_CIELAB": {"L*": 82, "a*": 2, "b*": 6, "C*": 7}, "sunlight_absorbed_by_an_opaque_piece_percent": 34, "daylight_through_a_10_nm_film_percent": 38, "width_of_hyperbolic_range_eV": 0.0, "absorption_of_a_small_sphere_in_water_um2_per_um3": {"400 to 700 nm": 30, "700 to 1350 nm": 4.5}, "mean_interband_ε2_from_800_to_2500_nm": 42}, "structure": {"cell": {"a": 5.611, "b": 13.665, "c": 5.464}, "sites": [["Ca", "4c", 0, 0.3848, 0.25], ["Ag", "4a", 0, 0, 0], ["Au", "4c", 0, 0.819, 0.25], ["Au", "8g", 0.2484, 0.6454, 0.25]], "relaxed_in": "r²SCAN", "starting_structure": "a calculated one from the Alexandria database"}, "ground_state": {"method": "r²SCAN", "program": "dft", "energy_above_hull_meV_per_atom": 66, "magnetic_order": "none"}, "notes_on_the_results": {"notes": ["The free electrons' plasma energy is 4.65 eV (4.5 along a, 5.0 along b and 4.5 along c). The plasmon is given for light polarised along b, where the crystal conducts best. That polarisation's ε₁ first rises through zero at 3.38 eV, but with an ε₂ of 5.1 that is too damped to count as a plasmon. That polarisation has no plasmon up to 23 eV.", "For light polarised along b, the ε₂ of the transitions between bands is already over 1 at 0.3 eV, the lowest energy that is looked at, so no onset is given.", "At 633 nm, by axis, ε is −10 + 13i along a, −14 + 12i along b and −6.7 + 10i along c. Depending on the polarisation, it reflects 66% along a, 73% along b and 60% along c, a contrast of 13 points.", "The absorption of a small sphere of it in water has no strong, clear peak between 0.5 and 5 eV, but rises to 85 μm² per μm³ by 5 eV. The sphere's plasmon needs ε₁ near −3.5 and a small ε₂.", "From 3.23 eV to 4.03 eV, ε₁ is negative for one polarisation and positive for another, and that is the widest of several such stretches. But to count as hyperbolic it has to be larger in size than ε₂ in both, and no such range is 0.05 eV wide. Within that stretch it comes nearest at 3.52 eV, where ε is −1.9 + 5.3i along a, 0.44 + 5.9i along b and 1.2 + 7.1i along c."]}, "run_times": {"this_property": ["r²SCAN single point with independent-particle optics (10 atoms, 288 k-points, 158 bands, k·p interpolation between the k-points): 4.2 min on 4 vCPUs (Intel Xeon)."]}}